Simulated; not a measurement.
{"formula": "La3FeBi", "space_group": "R3m", "property": "magnetic ground state among collinear orders", "method": {"name": "r²SCAN+rVV10", "program": "dft", "known_error": "On metals of V to Ni other than oxides and halides in our tests, it told rightly whether a magnet has a net moment or is an antiferromagnet in 82 of 96, made strong magnets' net moments 14% too large on average, and gave moments to 13 of 22 that have no magnetic order. Its competing phases and elements may have used any of our builds. Put on one zero, their energies agreed within 0.13 meV per atom in nine of ten, but about one magnetic run in fifty ended in another state."}, "notes": ["The values leave out spin–orbit coupling.", "r²SCAN puts the magnetic metals Cr, Fe and Co too low in energy beside many of their compounds, so one that has been made can seem unstable, most of all where that element is among its competing phases."], "values": {"magnetic_order": "none", "kind_of_order_is_decided_in_this_method": true, "net_moment_μB_per_formula_unit": 0.0}, "structure": {"cell": {"a": 7.384, "c": 9.131}, "sites": [["La", "9b", 0.1653, 0.8347, 0], ["Fe", "3a", 0, 0, 0.1408], ["Bi", "3a", 0, 0, 0.6626]], "relaxed_in": "r²SCAN+rVV10", "starting_structure": "a calculated one from the Open Quantum Materials Database"}, "ground_state": {"method": "r²SCAN+rVV10", "program": "dft", "energy_above_hull_meV_per_atom": 134}, "notes_on_the_results": {"notes": ["No lower state came from starting with parallel or opposed spins."]}}